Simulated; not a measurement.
{"formula": "Gd4Al4O11", "space_group": "Pm", "property": "magnetic ground state among collinear orders", "method": {"name": "r²SCAN", "program": "dft", "known_error": "On compounds whose moments are Gd's in our tests, it told rightly whether a magnet has a net moment or is an antiferromagnet in 74 of 88, and gave a net moment to 14 of the 68 antiferromagnets. Its competing phases and elements may have used one too. Put on one zero, their energies agreed within 0.13 meV per atom in nine of ten, but about one magnetic run in fifty ended in another state."}, "notes": ["The moments are spins alone, and a site's is that within a sphere whose radius is about 0.4 of its atom's shortest bond.", "A label such as Gd1 counts that element's sites, in the structure's order.", "The gap in r²SCAN is typically 20 to 30% too narrow, by our tests."], "caution": "Some of these results are doubtful; see the notes after them.", "values": {"magnetic_order": "ferrimagnetic", "kind_of_order_is_decided_in_this_method": true, "net_moment_μB_per_formula_unit": 0.0, "site_moments_μB": {"Gd1": 6.86, "Gd2": -6.86, "Gd3": 6.88, "Gd4": -6.87}, "list_of_orders": [{"order": "the ground state's order (spins opposed in all of the Gd3–Gd4 pairs at 3.67 Å, all of the Gd1–Gd2 pairs at 3.67 Å, all of the Gd2–Gd3 pairs at 3.73 Å, none of the Gd2–Gd4 pairs at 5.06 Å, none of the Gd1–Gd3 pairs at 5.07 Å and none of the Gd1–Gd1 pairs at 5.30 Å)", "energy_meV_per_magnetic_atom": -3.1}, {"order": "spins opposed in all of the Gd3–Gd4 pairs at 3.67 Å, half of the Gd1–Gd2 pairs at 3.67 Å, all of the Gd2–Gd3 pairs at 3.73 Å, none of the Gd2–Gd4 pairs at 5.06 Å, all of the Gd1–Gd3 pairs at 5.07 Å and all of the Gd1–Gd1 pairs at 5.30 Å", "energy_meV_per_magnetic_atom": -2.9}, {"order": "spins opposed in all of the Gd3–Gd4 pairs at 3.67 Å, all of the Gd1–Gd2 pairs at 3.67 Å, half of the Gd2–Gd3 pairs at 3.73 Å, half of the Gd2–Gd4 pairs at 5.06 Å, half of the Gd1–Gd3 pairs at 5.07 Å and none of the Gd1–Gd1 pairs at 5.30 Å", "energy_meV_per_magnetic_atom": -2.6}, {"order": "parallel spins", "energy_meV_per_magnetic_atom": 0}]}, "structure": {"cell": {"a": 5.243, "b": 7.415, "c": 5.298, "beta": 90.17}, "sites": [["Gd", "1a", 0, 0, 0], ["Gd", "1a", 0.4848, 0, 0.5013], ["Gd", "1b", 0.4994, 0.5, 0.5746], ["Gd", "1b", 0.9855, 0.5, 0.0781], ["Al", "2c", 0.4931, 0.2511, 0.0383], ["Al", "2c", 0.9919, 0.2515, 0.5392], ["O", "1a", 0.5633, 0, 0.0547], ["O", "1a", 0.9211, 0, 0.5516], ["O", "1b", 0.422, 0.5, 0.0233], ["O", "2c", 0.2094, 0.2144, 0.2553], ["O", "2c", 0.2766, 0.2126, 0.7536], ["O", "2c", 0.7098, 0.2891, 0.3228], ["O", "2c", 0.7767, 0.2862, 0.823]], "relaxed_in": "r²SCAN", "starting_structure": "a calculated one from the Open Quantum Materials Database"}, "ground_state": {"method": "r²SCAN", "program": "dft", "energy_above_hull_meV_per_atom": 75}, "notes_on_the_results": {"notes": ["By their coarse meshes of k-points, the list's energies can be several meV off.", "Its opposed Gd moments are equal, as in an antiferromagnet, and it counts as ferrimagnetic only because no symmetry relates their sites. Spins are opposed in all of the Gd3–Gd4 pairs at 3.67 Å and in all of the Gd1–Gd2 pairs at 3.67 Å. The pairs that O bridges at over 140° are Gd–O–Gd at 5.06 to 5.46 Å (162 to 178°), all parallel.", "This is the lowest state found from 32 collinear starts. The list's distances and energies, per Gd, are from rougher runs with fewer k-points, on the structure relaxed from parallel spins. With the full k-points, and relaxed only where that promised a gain, this state lies 3.1 meV per Gd below parallel spins. Relaxing this order promised next to no gain, so its structure is the one to which the parallel start relaxed. The list leaves out further states, from −2.5 up."]}}